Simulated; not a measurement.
{"formula": "C4H8CuN2O6", "space_group": "P2_1/c", "property": "magnetic ordering temperature, exchange couplings and magnons", "method": {"name": "r²SCAN+U+rVV10 (U = 3 eV on Cu) fit to collinear orders' energies, with a classical Monte Carlo", "program": "The DFT code and UppASD 6.0.2", "known_error": "Our tests had too few crystals with such spins to give its error."}, "notes": ["These values belong to the calculated collinear order, which may well not be the real one, and another order would have others.", "The couplings are from the energies of collinear orders, with the relaxed crystal held. 17 runs were made, in cells of up to 84 atoms. The k-meshes have 12 to 27 points.", "Without a U, this fit gave KCuF₃ five times its measured temperature, so with spins on Cu its temperatures may be far too high.", "The Curie–Weiss temperature is much rougher than an ordering temperature, and can have the wrong sign where couplings compete.", "A coupling's neighbours are the number of such pairs that an atom of its first site has, on average.", "With the same couplings, quantum spins S would have mean-field and Curie–Weiss temperatures (S + 1)/S times as large as these classical ones.", "With a U the couplings and magnons may still be too strong. Classical spins order too low, which can hide that in the temperature.", "The remaining notes are on the crystal's structure and ground state.", "In our tests on ten oxides and oxychlorides of divalent Cu, the gap in r²SCAN with a U missed measured ones by 0.4 eV on average, and was from 1.0 too narrow to 0.4 too wide.", "r²SCAN+U+rVV10 can choose the wrong magnetic order, or give one to a crystal that really has none."], "caution": "Some of these results are doubtful; see the notes after them.", "structure": {"cell": {"a": 7.597, "b": 7.835, "c": 7.905, "beta": 113.49}, "sites": [["N", "4e", 0.3689, 0.0916, 0.758], ["H", "4e", 0.0933, 0.7242, 0.8212], ["H", "4e", 0.2635, 0.1362, 0.6397], ["H", "4e", 0.336, 0.0389, 0.8601], ["H", "4e", 0.4226, 0.6766, 0.8241], ["Cu", "2a", 0, 0, 0], ["C", "4e", 0.0135, 0.204, 0.2927], ["C", "4e", 0.4486, 0.6181, 0.7094], ["O", "4e", 0.0739, 0.2334, 0.9528], ["O", "4e", 0.0726, 0.0637, 0.2588], ["O", "4e", 0.313, 0.5812, 0.5621]], "relaxed_in": "r²SCAN+U+rVV10 (U = 3 eV on Cu)", "starting_structure": "a measured one from the Crystallography Open Database"}, "values": {"neel_temperature_K": 23, "mean_field_temperature_K": 55, "curie_weiss_temperature_K": -55, "model_keeps_the_order": true, "magnon_bandwidth_meV": 28, "fastest_magnon_speed_km_per_s": 17, "mean_spins_with_what_they_induce_μB": {"Cu": 1.0}, "chief_couplings": [{"pair": "Cu–Cu", "distance_Å": 5.56, "neighbours": 4, "spins": "opposed", "J_meV": -3.55}, {"pair": "Cu–Cu", "distance_Å": 7.83, "neighbours": 2, "spins": "parallel", "J_meV": -0.04}]}, "ground_state": {"method": "r²SCAN+U+rVV10", "program": "dft", "energy_above_hull_meV_per_atom": 151, "magnetic_order": "antiferromagnetic"}, "notes_on_the_results": {"notes": ["They are fitted to E = −Σ J e·e over pairs of unit vectors, so a positive J favours parallel spins. There are 6 couplings, out to 8.5 Å, which take in those of longer bonds. Of the couplings, 4 are too small to tell from none, and taken as none. The fit misses the energies by 0.04 meV per spin, where those energies span 14 meV per spin.", "All of one atom's couplings add up to: Cu +14.1 meV. In such a sum each counts as positive where it favours this order. In the model, parallel spins lie 14 meV per spin above this order, with the structure held.", "In the model this order is stable against every small turn, so no spiral, canting or other order lies lower.", "In one direction its order has next to no stiffness, since its layers or chains are hardly coupled or since couplings cancel, and a lone layer or chain of such spins never quite orders. So the Monte Carlo's figure is only an estimate: the temperature at which the order spreads across the finite sample that was simulated, or across one of its layers. Whether and where the real crystal orders would depend on its anisotropy and on quantum fluctuations, which are left out.", "The magnons are from linear spin-wave theory without anisotropy. The long waves' speed in the slowest direction couldn't be settled.", "The remaining notes are on the crystal's structure and ground state.", "The lowest calculated mixture of competing phases rests on the fitted energy of Cu, with which that metal's compounds are usually off by 0.1 eV for each of its atoms, and seldom by over 0.3. Alloys and other metal-rich compounds of Cu are left out in r²SCAN+U+rVV10, and one of them might lower the mixture."]}, "run_times": {"this_property": ["r²SCAN+U+rVV10 single point, 17 runs (spin-polarised): from 11 s (42 atoms, 3×3×3 k-mesh) to 26 s (84 atoms, 12 k-points) on 16 vCPUs, summing to 5.3 min.", "UppASD, classical Heisenberg Monte Carlo temperature scan with the model's ground state and spin waves (2 spins and 6 couplings per cell, supercells of some thousands of spins): 46 s on 16 vCPUs (AMD EPYC).", "Together these used 98 vCPU-minutes."]}}